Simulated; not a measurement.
{"title": "F* + H* → HF(g), at the two atoms of one dimer (Ge–F and Sn–H) on Ge(001)-2×1", "sort": "recombinative desorption", "process": "epitaxy on Ge from the vapour, or its doping, pretreatment or contamination", "equation": "F* + H* → HF(g)", "surface": "Ge(001)-2×1: rows of dimers, eight to a cell. It is clean but for the reacting site. The site is the two atoms of one dimer (Ge and Sn), of which the first bears F and the second H. In the equation, * marks a group on the surface.", "series": [{"series": "recombinative desorption, as the reaction changes (crystal: Ge; face: (001)-2×1; cover of the other sites: none; site: the two atoms of one dimer; site's atoms: Ge and Sn)", "what_changes": "the reaction", "here": "F* + H* → HF(g), at the two atoms of one dimer (Ge–F and Sn–H)"}, {"series": "recombinative desorption, as the site's atoms change (reaction: F* + H* → HF(g); crystal: Ge; face: (001)-2×1; cover of the other sites: none; site: the two atoms of one dimer)", "what_changes": "the site's atoms", "here": "at the two atoms of one dimer (Ge–F and Sn–H)"}, {"series": "recombinative desorption, as the face changes (reaction: F* + H* → HF(g); crystal: Ge; cover of the other sites: none; site's atoms: Ge and Sn)", "what_changes": "the face", "here": "(001)-2×1, at the two atoms of one dimer (Ge–F and Sn–H)"}, {"series": "recombinative desorption, as the cover of the other sites changes (reaction: F* + H* → HF(g); crystal: Ge; face: (001)-2×1; at the two atoms of one dimer (Ge–F and Sn–H))", "what_changes": "the cover of the other sites", "here": "none"}, {"series": "recombinative desorption, as the site changes (reaction: F* + H* → HF(g); crystal: Ge; face: (001)-2×1; cover of the other sites: none; site's atoms: Ge and Sn)", "what_changes": "the site", "here": "at the two atoms of one dimer (Ge–F and Sn–H)"}], "method": {"slab": "The slab has 7 atomic layers, and was built at the bulk's r²SCAN+rVV10 lattice constants. Its lowest two layers are held, as is the underside's ending of H. The top's reconstruction and cover were chosen, and weren't tested against others. For this record DFT relaxed all but the 64 held atoms of the slab's 146 (SnGe₁₁₁H₃₃F), in a periodic cell of 16.00 by 16.00 Å at 90° (2.56 nm²) that is 25 Å high.", "dft": "Plane-wave PAW DFT in our DFT code, with a cutoff of 570 eV (around which the plane waves fade out), the single k-point (0.25, 0.25), Gaussian smearing of 0.02 eV and a dipole correction. Each gas is one molecule in a box, at the same cutoff. Structures were converged on r²SCAN+rVV10's own forces, to 0.03 eV/Å unless a doubt says otherwise, by our optimiser, in which a learned potential only chooses the next point. Each energy is then a single point with a search for lower electronic states, magnetic ones included. The values in HSE06-D3(BJ), rev-vdW-DF2 and RPBE are such single points on r²SCAN+rVV10's structures, and not those methods' own minima or saddles. RPBE has no dispersion term, so can put a state that dispersion binds, as it does a large adsorbed molecule, far too high.", "search": "Paths were searched with the potential PET-MAD (PET-MAD-S 1.6, learned from r²SCAN without spin), with D3(BJ) added. From 3 choices of reacting atoms it relaxed 189 poses with the bonds half made, tried to climb from 3 of them to saddles, and drove the bonds from 20 other starts, and found 23 paths, repeats included. 2 of the lowest paths were then tried in DFT. The record gives one that runs downhill from the gas if there is one, and otherwise the lowest, preferring those without side reactions. Each saddle has a negative curvature in DFT, and was followed down on both sides. A lower path, or another reaction altogether, may exist.", "zero_point_terms": "They are harmonic, from the vibrations of 8 atoms at and around the reacting bonds, with all the others held. Each is for r²SCAN+rVV10's own states, and needn't suit a method whose value is between others.", "warnings": "The optimiser's points go through the program's interface for dynamics, which can warn of a trajectory's energy whenever the search jumps to an unrelated structure. A real change of electronic state at a given structure shows against its single point, and is then listed as a doubt."}, "known_errors": ["This sort of step missed our check against measurements. Against 6 measured barriers to the desorption of H₂ from Si, Ge and diamond, and of HCl and HBr from Ge, with zero-point terms added and the lowest of our mechanisms for each, r²SCAN+rVV10 was off by 0.33 eV on average (15% of their mean size), and too high in 4. On the same structures the error was 0.34 eV (15%) in HSE06-D3(BJ), 0.43 eV (19%) in rev-vdW-DF2, 0.49 eV (21%) in RPBE. Of 8 differences over 0.3 eV between those cases, r²SCAN+rVV10 had the right sign in 8, and was off by 0.63 eV (39%) on average. Most of the references rest on desorption peaks with an assumed prefactor, and are uncertain by about 15%. The largest misses, on diamond, are each for one mechanism. ", "In 94 random steps of this kind, a second search with two to four times the tries found a path more than 0.1 eV lower, or one with no barrier, in 6, where barriers averaged 1.0 eV. Six slower ones hadn't ended, and neither search can find a mechanism that wasn't among its routes.", "On our structures, mostly of non-metals, VASP's single points repeated 133 of r²SCAN+rVV10's barriers to 0.008 eV on average (1% of their mean size), and 159 reaction energies to 0.012 eV (1%). A finer k-mesh moved such values by under 0.01 eV on average (under 1%), and by 0.17 eV at most.", "Energies are electronic ones, extrapolated to no smearing, with no zero-point, thermal or entropy terms and no spin–orbit coupling. They hold for this slab and coverage, and the slab's size wasn't varied for this case."], "reacting_bonds": {"site_and_mechanism": "the two groups join and leave", "bonds_to_form": ["F145–H146"], "bonds_to_break": ["Sn12–H146"], "pairs_that_the_search_drew_together": ["Ge11–H146"], "bonds_free_to_break_or_stay": ["Ge11–F145"]}, "outcome": "One saddle was found on the path.", "values": [{"quantity": "barrier", "definition": "The energy of the saddle less that of the surface before the step.", "eV": {"r²SCAN+rVV10": 1.62, "HSE06-D3(BJ)": 1.7, "rev-vdW-DF2": 1.4, "RPBE": 1.49}, "agreement": "The slab's 3 methods with dispersion span 0.30 eV, or 19% of r²SCAN+rVV10's value.", "zero_point_term_to_add_eV": {"r²SCAN+rVV10": -0.07}}, {"quantity": "reverse barrier", "definition": "The energy of the saddle less that of the path's end.", "eV": {"r²SCAN+rVV10": 0.63, "HSE06-D3(BJ)": 0.86, "rev-vdW-DF2": 0.68, "RPBE": 0.82}, "agreement": "The slab's 3 methods with dispersion span 0.23 eV, or 37% of r²SCAN+rVV10's value.", "zero_point_term_to_add_eV": {"r²SCAN+rVV10": -0.13}}, {"quantity": "reaction energy", "definition": "The energy of the products apart less that of the surface before the step. It's negative where the step releases energy. The surface after is the lowest of 3 relaxed forms.", "eV": {"r²SCAN+rVV10": 1.23, "HSE06-D3(BJ)": 1.04, "rev-vdW-DF2": 0.88, "RPBE": 0.66}, "agreement": "The slab's 3 methods with dispersion agree on the sign, and span 0.35 eV, or 28% of r²SCAN+rVV10's value. RPBE, without dispersion, has the same sign as r²SCAN+rVV10.", "zero_point_term_to_add_eV": {"r²SCAN+rVV10": 0.02}}, {"quantity": "reaction energy before anything leaves", "definition": "The energy of the path's end less that of the surface before the step.", "eV": {"r²SCAN+rVV10": 0.99, "HSE06-D3(BJ)": 0.84, "rev-vdW-DF2": 0.72, "RPBE": 0.67}, "agreement": "The slab's 3 methods with dispersion agree on the sign, and span 0.27 eV, or 27% of r²SCAN+rVV10's value. RPBE, without dispersion, has the same sign as r²SCAN+rVV10.", "zero_point_term_to_add_eV": {"r²SCAN+rVV10": 0.06}}, {"quantity": "desorption energy of what leaves", "definition": "The energy of the products apart less that of the path's end. It includes the surface's relaxation afterwards, and no barrier to it was searched for.", "eV": {"r²SCAN+rVV10": 0.24, "HSE06-D3(BJ)": 0.2, "rev-vdW-DF2": 0.16, "RPBE": -0.01}, "agreement": "The slab's 3 methods with dispersion agree on the sign, and span 0.08 eV, or 33% of r²SCAN+rVV10's value.", "zero_point_term_to_add_eV": {"r²SCAN+rVV10": -0.04}}], "rate_constants": {"about": "log₁₀ of rates in s⁻¹ over one saddle at one site, by harmonic transition-state theory. Each takes its method's energies, and r²SCAN+rVV10's quantum vibrations of the atoms that the zero-point terms cover, with those under 50 cm⁻¹ raised to that. The spread is that of the methods with dispersion. It isn't the whole error, since tunnelling, other paths, anharmonic motion and the other atoms' entropy are left out. None is given where a barrier is too low for the theory, or from a molecule that the method binds by under 3kT. They haven't been checked against measurements, and aren't rates of growth or etching.", "tables": [{"of": "From the surface before the step over the saddle.", "rates": [{"celsius": 300, "log10_per_second": {"r²SCAN+rVV10": -0.8, "HSE06-D3(BJ)": -1.5, "rev-vdW-DF2": 1.1, "RPBE": 0.4}, "spread_in_decades": 2.6}, {"celsius": 400, "log10_per_second": {"r²SCAN+rVV10": 1.3, "HSE06-D3(BJ)": 0.7, "rev-vdW-DF2": 2.9, "RPBE": 2.2}, "spread_in_decades": 2.2}, {"celsius": 500, "log10_per_second": {"r²SCAN+rVV10": 2.8, "HSE06-D3(BJ)": 2.3, "rev-vdW-DF2": 4.2, "RPBE": 3.7}, "spread_in_decades": 1.9}]}, {"of": "Backwards from the path's end over the saddle. The molecule can desorb instead, so this doesn't rank gases by how readily they react.", "rates": [{"celsius": 300, "log10_per_second": {"r²SCAN+rVV10": 6.9, "HSE06-D3(BJ)": 4.9, "rev-vdW-DF2": null, "RPBE": null}}, {"celsius": 400, "log10_per_second": {"r²SCAN+rVV10": 7.5, "HSE06-D3(BJ)": null, "rev-vdW-DF2": null, "RPBE": null}}, {"celsius": 500, "log10_per_second": {"r²SCAN+rVV10": 8.0, "HSE06-D3(BJ)": null, "rev-vdW-DF2": null, "RPBE": null}}]}]}, "states": {"about": "All of these are r²SCAN+rVV10's, unless a key names another method. An atom's number is its place in the cell, and a bonded neighbour is any atom within about 1.3 times the sum of the covalent radii, which at a saddle can be a mere contact. Energies count from the surface before the step, with any arriving gas far away. An imaginary wavenumber is from DFT's curvature along a direction that the optimiser's model gave, so its size is a lower limit. Stiff vibrations are the harmonic ones above 1300 cm⁻¹, of the atoms around the reacting bonds alone. Bader's charges are left out where their basins were doubtful, and on a slab with covalent bonds between like atoms, where their signs can mislead. Löwdin's are on another scale, and are too positive by the electrons that their orbitals miss, as their mean shows. A slab's gap and edges are those of the whole thin slab at its k-points, surface states and underside included, so they aren't the material's own. Those points omit Γ, so they can overstate even the slab's gap, and serve only to compare states. Where a molecule has no bound empty level, its LUMO is a state of its box. The dipole is the whole cell's, and is positive where its positive end is on top.", "in_order": [{"state": "the surface before the step", "is": "a minimum", "energy_eV": 0.0, "lengths_Å": {"F145–H146": 4.12, "Sn12–H146": 1.72, "Ge11–H146": 3.84, "Ge11–F145": 1.76}, "stiff_vibrations_per_cm": [1860], "bonded_neighbours_Å": {"Ge11": "F145 1.76, Ge23 2.46, Ge27 2.46, Sn12 2.69", "Sn12": "H146 1.72, Ge24 2.63, Ge28 2.63, Ge11 2.69", "F145": "Ge11 1.76", "H146": "Sn12 1.72"}, "loewdin_charges_e": {"Ge11": 0.53, "Sn12": 0.33, "F145": -0.48, "H146": -0.06, "mean of all atoms": 0.03}, "gap_eV": {"r²SCAN+rVV10": 0.76, "HSE06-D3(BJ)": 1.11}, "band_edges_from_the_vacuum_eV": {"r²SCAN+rVV10": {"highest_filled": -5.25, "lowest_empty": -4.49}, "HSE06-D3(BJ)": {"highest_filled": -5.36, "lowest_empty": -4.24}}, "dipole_e_Å": -0.26}, {"state": "the path's start", "is": "a minimum", "energy_eV": 0.0, "lengths_Å": {"F145–H146": 4.09, "Sn12–H146": 1.72, "Ge11–H146": 3.83, "Ge11–F145": 1.76}}, {"state": "the saddle", "is": "a saddle", "energy_eV": 1.62, "lengths_Å": {"F145–H146": 1.32, "Sn12–H146": 1.93, "Ge11–H146": 2.32, "Ge11–F145": 1.97}, "angles_deg": {"Sn12–H146–F145": 136, "Ge11–F145–H146": 87}, "imaginary_wavenumber_per_cm": 1112, "bonded_neighbours_Å": {"Ge11": "F145 1.97, Ge27 2.45, Ge23 2.45, Sn12 2.69", "Sn12": "H146 1.93, Ge24 2.64, Ge28 2.64, Ge11 2.69", "F145": "Ge11 1.97", "H146": "Sn12 1.93"}, "loewdin_charges_e": {"Ge11": 0.36, "Sn12": 0.09, "F145": -0.43, "H146": 0.21, "mean of all atoms": 0.03}, "gap_eV": {"r²SCAN+rVV10": 0.77, "HSE06-D3(BJ)": 1.12}, "dipole_e_Å": -0.19}, {"state": "the path's end", "is": "a minimum", "energy_eV": 0.99, "lengths_Å": {"F145–H146": 0.93, "Sn12–H146": 2.97, "Ge11–H146": 2.75, "Ge11–F145": 2.57}, "stiff_vibrations_per_cm": [3845], "bonded_neighbours_Å": {"Ge11": "Ge23 2.44, Ge27 2.44, Sn12 2.75", "Sn12": "Ge28 2.71, Ge24 2.71, Ge11 2.75", "F145": "H146 0.93", "H146": "F145 0.93"}, "loewdin_charges_e": {"Ge11": 0.2, "Sn12": 0.01, "F145": -0.41, "H146": 0.5, "mean of all atoms": 0.03}, "gap_eV": {"r²SCAN+rVV10": 0.75, "HSE06-D3(BJ)": 1.11}, "dipole_e_Å": 0.02}, {"state": "the surface after the step", "is": "a minimum", "bonded_neighbours_Å": {"Ge11": "Ge23 2.43, Ge27 2.43, Sn12 2.75", "Sn12": "Ge24 2.72, Ge28 2.72, Ge11 2.75"}, "loewdin_charges_e": {"Ge11": 0.14, "Sn12": 0.09, "mean of all atoms": 0.03}, "gap_eV": {"r²SCAN+rVV10": 0.74, "HSE06-D3(BJ)": 1.09}, "band_edges_from_the_vacuum_eV": {"r²SCAN+rVV10": {"highest_filled": -5.12, "lowest_empty": -4.38}, "HSE06-D3(BJ)": {"highest_filled": -5.21, "lowest_empty": -4.12}}, "dipole_e_Å": -0.07}, {"state": "the leaving gas", "is": "a molecule of HF", "lengths_Å": {"F145–H146": 0.92}, "stiff_vibrations_per_cm": [4095], "bonded_neighbours_Å": {"F145": "H146 0.92", "H146": "F145 0.92"}, "loewdin_charges_e": {"F145": -0.46, "H146": 0.53, "mean of all atoms": 0.04}, "homo_lumo_gap_eV": {"r²SCAN+rVV10": 9.74, "HSE06-D3(BJ)": 10.74}}]}, "structures": {"about": "Positions in Å of the reacting groups and the atoms that hold them, with the vacuum along +z. The slab is periodic in its plane, so two bonded atoms may be printed a cell apart. The minima and saddles are r²SCAN+rVV10's.", "the path's start": "Ge11 8.54 8.00 15.27; Sn12 11.21 8.00 15.55; Ge23 8.08 5.87 14.12; Ge24 11.93 5.96 14.07; Ge27 8.08 10.13 14.12; Ge28 11.93 10.05 14.07; F145 7.81 8.00 16.87; H146 11.89 8.00 17.12", "the saddle": "Ge11 8.76 8.00 15.06; Sn12 11.39 8.00 15.67; Ge23 8.07 5.84 14.13; Ge24 11.93 5.97 14.08; Ge27 8.07 10.16 14.14; Ge28 11.93 10.03 14.08; F145 8.68 8.00 17.03; H146 10.00 8.00 17.02", "the path's end": "Ge11 8.86 8.00 14.98; Sn12 11.43 8.00 15.95; Ge23 8.07 5.86 14.12; Ge24 11.93 6.07 14.12; Ge27 8.07 10.14 14.12; Ge28 11.93 9.93 14.12; F145 8.16 7.99 17.46; H146 9.05 7.99 17.73"}, "run_times": ["relaxations with the learned potential PET-MAD and D3(BJ) (146 atoms): 39 s on 8 vCPUs (AMD EPYC).", "r²SCAN+rVV10 relaxation in our DFT code, with the learned potential PET-MAD choosing the steps, 6 runs (144 to 146 atoms): 144 to 418 s each on 16 vCPUs (AMD EPYC, Intel Xeon).", "r²SCAN+rVV10 single point in our DFT code, with a search for lower electronic states, 10 runs (144 to 146 atoms): 290 to 1,668 s each on 16 vCPUs (AMD EPYC, AMD EPYC 9755, Intel Xeon, Intel Xeon 6975P-C, Intel Xeon Platinum 8259CL).", "search for the step's paths with the learned potential PET-MAD and D3(BJ) (146 atoms): 2,479 s on 16 vCPUs (AMD EPYC).", "r²SCAN+rVV10 search for saddles and their ends in our DFT code, with the learned potential PET-MAD choosing the steps (146 atoms): 1,997 s on 16 vCPUs (Intel Xeon).", "r²SCAN+rVV10 relaxation of a molecule in our DFT code, with the learned potential PET-MAD choosing the steps (2 atoms): 21 s on 8 vCPUs (Intel Xeon).", "r²SCAN+rVV10 single point of a molecule in our DFT code, with a search for lower electronic states (2 atoms): 21 s on 8 vCPUs (Intel Xeon).", "rev-vdW-DF2 single point of a molecule in our DFT code, with a search for lower electronic states (2 atoms): 20 s on 8 vCPUs (Intel Xeon).", "RPBE single point of a molecule in our DFT code, with a search for lower electronic states (2 atoms): 12 s on 8 vCPUs (Intel Xeon).", "HSE06-D3(BJ) single point of a molecule in our DFT code, with a search for lower electronic states (2 atoms): 18 s on 8 vCPUs (Intel Xeon).", "rev-vdW-DF2 single point in our DFT code, with a search for lower electronic states (146 atoms): 555 s on 16 vCPUs (Intel Xeon).", "RPBE single point in our DFT code, with a search for lower electronic states (146 atoms): 420 s on 16 vCPUs (Intel Xeon).", "HSE06-D3(BJ) single point in our DFT code, with a search for lower electronic states (146 atoms): 49 s on one H100.", "rev-vdW-DF2 single points on 3 structures in our DFT code, with a search for lower electronic states (146 atoms): 911 s on 16 vCPUs (Intel Xeon 6975P-C).", "RPBE single points on 3 structures in our DFT code, with a search for lower electronic states (146 atoms): 889 s on 16 vCPUs (Intel Xeon 6975P-C).", "HSE06-D3(BJ) single points on 3 structures in our DFT code, with a search for lower electronic states (146 atoms): 128 s on one H100.", "r²SCAN+rVV10 force constants by finite differences in our DFT code, 4 runs (144 to 146 atoms): 1,311 to 2,870 s each on 16 vCPUs (AMD EPYC, Intel Xeon).", "r²SCAN+rVV10 force constants by finite differences in our DFT code (2 atoms): 48 s on 8 vCPUs (Intel Xeon)."]}